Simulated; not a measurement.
{"series": "Capture at the levels of Sc_Hf–Sr_Hf in Hf₀.₅Zr₀.₅O₂ in hafnia's polar orthorhombic form, with Hf and Zr in alternate (001) planes", "what_changes": "the charge", "about": "These values are gathered from the members' own records, and the series may have further members that aren't given here. A pair of members is compared in the methods that have both. The methods disagree on it if two put it in opposite orders, each by more than any stated margin, and it's otherwise too close to tell if one is within that margin. Signs are counted likewise. A percentage is null where the mean size is within the margin. Agreement between methods doesn't show that they're right.", "quantities": [{"quantity": "the level above the valence band, in eV", "methods_and_checks": ["DFT, in supercells of 120 to 224 sites, with the screened hybrid HSE06, r²SCAN with 1/ε∞ of exact exchange (DD-r²SCAN), the middle-range hybrid HISS and plain r²SCAN. Each has its own band edges and its own curves, along the line between the two charges' minima. A small v is a vacancy. HSE06's levels passed their lab check, missing 55 measured ones, mostly in Si, Ge and GaN, by 0.13 eV on average (10% of the gap), while HISS's and r²SCAN's failed it. HSE06's differences within a host missed by 0.14 eV, nearly their own mean size, its only three in oxides were about 0.4 eV too shallow, and no gate oxide or silicon nitride was checked."], "members": [{"member": "(+2/+1)", "note": "Its own record has further notes. It's outside the gap in r²SCAN. The search for starts, in HSE06 or r²SCAN, met a state well under its own lowest Sc_Hf–Sr_Hf(+2), at this charge or another, in which the host had rearranged further or another defect had formed. That state wasn't taken as a start. The search for starts, in HSE06 or r²SCAN, met a state well under its own lowest Sc_Hf–Sr_Hf(+1), at this charge or another, in which the host had rearranged further or another defect had formed. That state wasn't taken as a start.", "HSE06": 0.42, "DD-r²SCAN": 0.81, "HISS": 0.92}, {"member": "(+1/0)", "note": "Its own record has further notes. The search for starts, in HSE06 or r²SCAN, met a state well under its own lowest Sc_Hf–Sr_Hf(+1), at this charge or another, in which the host had rearranged further or another defect had formed. That state wasn't taken as a start. The search for starts, in HSE06 or r²SCAN, met a state well under its own lowest Sc_Hf–Sr_Hf(0), at this charge or another, in which the host had rearranged further or another defect had formed. That state wasn't taken as a start.", "HSE06": 0.67, "DD-r²SCAN": 1.01, "r²SCAN": 0.02}, {"member": "(0/-1)", "note": "Its own record has further notes. The search for starts, in HSE06 or r²SCAN, met a state well under its own lowest Sc_Hf–Sr_Hf(0), at this charge or another, in which the host had rearranged further or another defect had formed. That state wasn't taken as a start.", "HSE06": 0.91, "DD-r²SCAN": 1.28, "HISS": 1.37, "r²SCAN": 0.27}, {"member": "(-1/-2)", "note": "-2 is never the stable charge. Its own record has further notes.", "DD-r²SCAN": 1.99, "r²SCAN": 0.81}, {"member": "(-2/-3)", "note": "-2 is never the stable charge. Its own record has further notes.", "HSE06": 1.41, "DD-r²SCAN": 1.79, "HISS": 1.9, "r²SCAN": 0.74}]}, {"quantity": "the mean of the two charges' relaxation energies, in eV", "methods_and_checks": ["DFT, in supercells of 120 to 224 sites, with the screened hybrid HSE06, r²SCAN with 1/ε∞ of exact exchange (DD-r²SCAN), the middle-range hybrid HISS and plain r²SCAN. Each has its own band edges and its own curves, along the line between the two charges' minima. A small v is a vacancy. These missed their lab check: 20 in HSE06, mostly in GaN, were too large by 0.17 eV on average (53% of their mean), as an offset and not a factor, though changes within a host were good to 28%."], "members": [{"member": "(+2/+1)", "note": "Its own record has further notes. HSE06's and DD-r²SCAN's rest on an extended curve. In HSE06, DD-r²SCAN and r²SCAN Sc_Hf–Sr_Hf(+1) changes its electronic state on the way to the conduction band, probably as its remaining hole hops to the carrier's atom.", "HSE06": 1.17, "DD-r²SCAN": 1.27, "HISS": 1.4, "r²SCAN": 0.66}, {"member": "(+1/0)", "note": "Its own record has further notes. HSE06's, DD-r²SCAN's and r²SCAN's rest on an extended curve. In HSE06, DD-r²SCAN, HISS and r²SCAN Sc_Hf–Sr_Hf(0) changes its electronic state on the way to the conduction band, probably as its remaining hole hops to the carrier's atom.", "HSE06": 1.36, "DD-r²SCAN": 1.39, "HISS": 1.45, "r²SCAN": 0.95}, {"member": "(0/-1)", "note": "Its own record has further notes. HSE06's, DD-r²SCAN's and r²SCAN's rest on an extended curve.", "HSE06": 1.42, "DD-r²SCAN": 1.47, "HISS": 1.56}, {"member": "(-1/-2)", "note": "-2 is never the stable charge. Its own record has further notes. HSE06's, HISS's and r²SCAN's rest on an extended curve.", "HSE06": 3.26, "DD-r²SCAN": 3.33, "HISS": 3.83, "r²SCAN": 2.65}, {"member": "(-2/-3)", "note": "-2 is never the stable charge. Its own record has further notes. r²SCAN's rests on an extended curve.", "DD-r²SCAN": 1.55, "HISS": 1.67, "r²SCAN": 1.17}]}, {"quantity": "the classical barrier to capturing an electron, in eV, where the level is in the gap and the curves give one under 2.5", "methods_and_checks": ["DFT, in supercells of 120 to 224 sites, with the screened hybrid HSE06, r²SCAN with 1/ε∞ of exact exchange (DD-r²SCAN), the middle-range hybrid HISS and plain r²SCAN. Each has its own band edges and its own curves, along the line between the two charges' minima. A small v is a vacancy. These missed their lab check: half of 16 in HSE06 were 0.12 to 2.3 eV where the measured activation energy is under 0.09, so a high one doesn't show that the real capture is slow."], "members": [{"member": "(+2/+1)", "note": "Its own record has further notes. HSE06's is over 2.5. In HSE06 Sc_Hf–Sr_Hf(+1) changes its electronic state on the way to the conduction band, probably as its remaining hole hops to the carrier's atom."}, {"member": "(+1/0)", "note": "Its own record has further notes. HSE06's, DD-r²SCAN's and HISS's rest on an extended curve. In HSE06, DD-r²SCAN and HISS Sc_Hf–Sr_Hf(0) changes its electronic state on the way to the conduction band, probably as its remaining hole hops to the carrier's atom."}, {"member": "(0/-1)", "note": "Its own record has further notes. r²SCAN's rests on an extended curve."}, {"member": "(-1/-2)", "note": "-2 is never the stable charge. Its own record has further notes. HSE06's and HISS's rest on an extended curve.", "HSE06": 0.01, "HISS": 0.01}, {"member": "(-2/-3)", "note": "-2 is never the stable charge. Its own record has further notes."}]}, {"quantity": "the classical barrier to capturing a hole, in eV, where the level is in the gap and the curves give one under 2.5", "methods_and_checks": ["DFT, in supercells of 120 to 224 sites, with the screened hybrid HSE06, r²SCAN with 1/ε∞ of exact exchange (DD-r²SCAN), the middle-range hybrid HISS and plain r²SCAN. Each has its own band edges and its own curves, along the line between the two charges' minima. A small v is a vacancy. These missed their lab check: half of 16 in HSE06 were 0.12 to 2.3 eV where the measured activation energy is under 0.09, so a high one doesn't show that the real capture is slow."], "members": [{"member": "(+2/+1)", "note": "Its own record has further notes. DD-r²SCAN's rests on an extended curve.", "DD-r²SCAN": 0.03, "HISS": 0.04}, {"member": "(+1/0)", "note": "Its own record has further notes. HSE06's, DD-r²SCAN's and r²SCAN's rest on an extended curve.", "HSE06": 0.06, "DD-r²SCAN": 0.01, "HISS": 0.02}, {"member": "(0/-1)", "note": "Its own record has further notes. HSE06's, DD-r²SCAN's and r²SCAN's rest on an extended curve.", "HSE06": 0.02, "DD-r²SCAN": 0.0, "HISS": 0.0}, {"member": "(-1/-2)", "note": "-2 is never the stable charge. Its own record has further notes.", "DD-r²SCAN": 0.08}, {"member": "(-2/-3)", "note": "-2 is never the stable charge. Its own record has further notes. HSE06's, DD-r²SCAN's, HISS's and r²SCAN's rest on an extended curve.", "HSE06": 0.0, "DD-r²SCAN": 0.02, "HISS": 0.03, "r²SCAN": 0.01}]}]}